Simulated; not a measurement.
{"material": "amorphous SiO₂/largely crystalline HfO₂ with an oxide layer of 75% Lu and 25% Al", "family": "dipole layers between amorphous silica and largely crystalline hafnia", "design": {"dopant": "Al", "codopant": "Lu", "share": 75}, "added_cations_1e14_per_cm2": {"Al": 1.81, "Lu": 5.44}, "method": "Learned potentials made this structure. NEP89 quenched the two films, and PET-MAD relaxed them, and then, with every mass set to 25 u, melted the middle of the stack at 5000 K, held it at 3200 K for 4.5 ps, cooled it to 1400 K in 9 ps and then to 100 K, and relaxed it. r²SCAN at 500 eV (PAW, Γ point, dipole correction) then relaxed it for up to 12 steps, towards 0.12 eV/Å. Atoms tagged 0 stayed where the potentials put them, and those tagged 2 moved as one body. The undoped stacks' and crystalline oxides' values were calculated beforehand in the DFT code, with the same PAW files. A threshold shift is the vacuum step of a blank, which is the same stack with a layer of HfO₂, less this stack's.", "check_against_measurements": "This method missed its check: for six elements, differences between mean shifts were 0.32 V off, where 0.25 was allowed and predicting no change gives 0.44. That supports a large change's direction, and not its size. The other quantities are unchecked. Measured with Al alone, in other stacks: +40 mV for each 10¹⁴/cm² (Suarez-Segovia et al., IEEE Electron Device Letters), and +0.12 V for 0.56 nm of its oxide (Zheng et al., IEEE Transactions on Electron Devices, 2022). No measured shift was compared for Lu.", "limits": "There is no silicon channel, gate metal or fixed charge, and the layer was put at the interface by hand. The potentials have no explicit long-range electrostatics. PET-MAD's energies favour large dipoles more than r²SCAN's do, so it probably exaggerates differences between layers. The slab's free faces can set its gap. The melt's height is fixed by an assumed volume for each oxide, which the added thickness mostly repeats.", "note": "This is one small glass. Its step scatters from glass to glass by 0.6 to 1.2 V, depending on the layer, so only the mean of many is a prediction. A state's shares are as the DFT code divides it among the atoms, and another division would give other shares.", "zero_of_the_shifts": "The blank only adds HfO₂ to HfO₂, which should shift nothing, yet its vacuum step lies 0.26 ± 0.05 V from that of the stack with no layer, for an unknown cause. So the zero of these shifts is unsure by about that much, and those from the blank were mostly more negative than the measured ones. This layer's mean shift is negative from the blank and positive from the stack with no layer, so the calculation doesn't show which way it moves a threshold.", "threshold_shift_of_all_cells_V": {"mean": -0.116, "standard_error": 0.075, "cells": 128, "mean_from_the_stack_with_no_layer": 0.149}, "r2SCAN": {"vacuum_step_hafnia_less_silica_eV": -1.399, "slab_gap_eV": 4.165, "highest_filled_state_shares": {"Si": 0.01, "O": 0.91, "Hf": 0.01, "Lu": 0.07, "Al": 0.0}, "lowest_empty_state_shares": {"Si": 0.0, "O": 0.4, "Hf": 0.59, "Lu": 0.01, "Al": 0.0}, "threshold_shift_V": 0.133, "largest_force_left_eV_per_angstrom": 0.056, "dopants": {"Al": {"effective_coordination_number": 3.91, "oxygen_bond_angstrom": 1.771, "share_of_its_oxygens_on_Si": 0.25, "share_of_its_oxygens_on_Hf": 0.62}, "Lu": {"effective_coordination_number": 5.6, "oxygen_bond_angstrom": 2.228, "share_of_its_oxygens_on_Si": 0.46, "share_of_its_oxygens_on_Hf": 0.58}}, "Si_O_Si_bridges": 42, "oxygens_on_one_Si": 12, "O_O_bonds": 0}, "structure_from_the_learned_potentials": {"cell_angstrom": [10.5, 10.5, 29.0], "elements": "Si O Si O O O O O O Si O O Si O O O Si O O O Si O O O Si O O O O O Si O Si Si Si Si Si Si O O O O O Si Si O O O Si O O Si O Si Si O O Si O Si O O O O Si O O O O O Si O O O O Hf O O O O Hf O O Hf O Hf Hf O O O O O Hf O Hf O Hf O Hf Hf Hf O Hf O Hf O Hf O Hf O O Hf O O Hf O Hf O O O O O O Hf Hf Hf Hf O O O O Hf O O O O O O O O O Hf O O O O Lu O O Lu O Lu O Al O Al Lu O O O O Lu Lu O", "tags": "11010110011110111000000011111010111100011100100100101001100110111001000112222112122212121111211211121212221122211211221112111221122222221111221211111111111111111111", "positions_angstrom": [[1.631, 6.062, 12.877], [8.978, 0.61, 11.879], [9.562, 9.841, 6.663], [1.356, 8.524, 9.906], [8.583, 8.67, 6.055], [0.728, 6.442, 11.552], [1.408, 2.76, 9.948], [3.155, 3.699, 8.218], [9.185, 4.072, 5.958], [4.489, 3.999, 10.782], [7.684, 2.62, 15.319], [3.052, 6.808, 12.544], [7.882, 7.677, 9.784], [2.905, 9.26, 7.95], [2.695, 0.432, 10.084], [5.502, 3.443, 9.663], [2.712, 9.375, 9.621], [1.441, 1.63, 7.654], [7.373, 2.01, 6.137], [2.531, 6.176, 7.668], [7.741, 3.559, 6.589], [5.068, 5.57, 7.948], [2.299, 7.861, 5.727], [6.284, 1.317, 8.409], [2.306, 1.798, 10.938], [9.476, 7.338, 9.789], [10.216, 8.796, 11.896], [5.429, 4.755, 11.873], [6.877, 1.804, 12.959], [8.574, 0.166, 7.68], [8.735, 9.538, 11.988], [7.752, 3.458, 8.245], [6.515, 1.739, 14.541], [6.811, 2.626, 9.266], [6.386, 6.058, 11.748], [8.222, 2.038, 12.069], [7.122, 0.737, 7.152], [2.515, 6.272, 6.05], [0.587, 4.054, 7.673], [1.532, 1.45, 12.266], [9.164, 3.099, 12.852], [3.633, 5.261, 10.121], [2.121, 0.061, 5.749], [1.067, 1.28, 6.085], [3.435, 8.975, 14.976], [4.037, 5.784, 5.573], [10.129, 0.573, 5.75], [3.799, 8.655, 10.681], [3.575, 5.255, 8.502], [0.416, 9.106, 7.174], [7.618, 5.938, 12.744], [7.108, 8.424, 6.754], [10.007, 3.939, 15.596], [5.492, 5.781, 6.387], [1.964, 9.177, 6.624], [7.76, 8.939, 10.832], [5.575, 7.398, 12.316], [1.657, 3.068, 8.39], [7.347, 8.009, 8.313], [0.234, 7.732, 10.739], [6.944, 6.443, 10.277], [6.373, 9.893, 6.594], [1.672, 4.511, 13.164], [3.624, 2.743, 11.284], [4.046, 8.012, 12.174], [0.985, 2.749, 5.376], [1.237, 5.369, 5.502], [7.712, 2.408, 10.579], [6.233, 7.219, 6.121], [6.572, 4.59, 6.061], [0.334, 4.105, 6.073], [8.357, 9.103, 13.492], [6.491, 0.248, 15.105], [2.163, 8.3, 21.804], [0.4, 3.367, 23.619], [3.912, 7.186, 22.091], [5.657, 5.78, 21.605], [9.081, 6.111, 18.022], [3.968, 9.908, 19.554], [7.416, 0.56, 23.556], [5.547, 5.584, 19.539], [3.908, 3.371, 23.618], [0.406, 0.558, 23.562], [3.906, 1.936, 22.093], [7.122, 4.41, 19.479], [0.412, 7.184, 22.098], [9.086, 4.623, 19.408], [7.404, 3.37, 23.615], [6.06, 9.626, 18.15], [1.823, 9.355, 14.871], [0.511, 7.15, 19.996], [1.037, 6.792, 14.224], [9.154, 4.519, 23.192], [3.813, 10.093, 16.108], [9.324, 2.118, 16.475], [2.15, 0.523, 21.607], [9.276, 0.632, 19.243], [0.818, 4.515, 19.367], [7.644, 7.607, 18.073], [2.154, 4.518, 23.192], [2.145, 0.218, 19.506], [5.656, 3.051, 21.797], [2.148, 6.102, 19.451], [3.904, 5.81, 23.559], [0.402, 1.933, 22.09], [3.918, 8.619, 23.619], [0.296, 8.381, 18.37], [8.101, 0.736, 17.374], [5.657, 4.52, 23.186], [7.411, 8.619, 23.617], [5.662, 8.303, 21.796], [4.03, 2.668, 16.355], [0.659, 1.845, 20.007], [9.155, 5.779, 21.612], [2.235, 3.092, 19.437], [0.092, 0.743, 17.61], [9.165, 9.772, 23.188], [9.165, 8.301, 21.804], [3.77, 1.856, 20.066], [2.453, 1.776, 17.917], [8.815, 9.058, 18.74], [0.416, 8.616, 23.625], [7.036, 7.066, 19.901], [5.556, 0.787, 19.34], [1.614, 0.464, 16.244], [7.407, 1.935, 22.086], [5.665, 9.768, 23.188], [3.631, 4.561, 19.387], [3.905, 7.107, 19.848], [5.659, 0.527, 21.605], [7.403, 5.812, 23.564], [7.412, 7.186, 22.092], [3.908, 0.56, 23.561], [2.153, 3.047, 21.807], [9.16, 0.526, 21.601], [2.148, 5.775, 21.609], [2.026, 9.421, 17.877], [3.964, 4.606, 16.515], [1.634, 6.751, 17.667], [2.328, 2.107, 15.36], [0.406, 5.808, 23.569], [2.163, 9.769, 23.193], [7.432, 1.358, 19.957], [9.154, 3.054, 21.799], [8.976, 6.557, 14.862], [4.02, 9.057, 13.445], [4.155, 8.57, 17.911], [9.268, 2.965, 18.375], [5.132, 2.508, 14.767], [0.142, 5.997, 16.103], [10.237, 8.22, 16.457], [8.182, 4.576, 14.339], [10.442, 1.032, 15.11], [6.935, 10.152, 16.657], [5.251, 1.87, 17.736], [4.92, 6.002, 16.123], [0.803, 2.693, 13.736], [5.592, 6.637, 17.733], [7.249, 8.442, 16.259], [0.39, 9.825, 19.834], [6.316, 5.71, 15.145], [7.114, 7.528, 14.316], [10.324, 8.544, 14.399], [4.014, 7.576, 15.702]]}, "structure_after_r2SCAN": {"cell_angstrom": [10.5, 10.5, 29.0], "elements": "Si O Si O O O O O O Si O O Si O O O Si O O O Si O O O Si O O O O O Si O Si Si Si Si Si Si O O O O O Si Si O O O Si O O Si O Si Si O O Si O Si O O O O Si O O O O O Si O O O O Hf O O O O Hf O O Hf O Hf Hf O O O O O Hf O Hf O Hf O Hf Hf Hf O Hf O Hf O Hf O Hf O O Hf O O Hf O Hf O O O O O O Hf Hf Hf Hf O O O O Hf O O O O O O O O O Hf O O O O Lu O O Lu O Lu O Al O Al Lu O O O O Lu Lu O", "tags": "11010110011110111000000011111010111100011100100100101001100110111001000112222112122212121111211211121212221122211211221112111221122222221111221211111111111111111111", "positions_angstrom": [[1.515, 6.054, 12.874], [8.871, 0.642, 11.875], [9.562, 9.841, 6.663], [1.249, 8.565, 9.877], [8.583, 8.67, 6.055], [0.648, 6.482, 11.543], [1.378, 2.776, 9.94], [3.155, 3.699, 8.218], [9.185, 4.072, 5.958], [4.446, 3.981, 10.775], [7.419, 2.67, 15.222], [2.942, 6.806, 12.581], [7.804, 7.673, 9.792], [2.905, 9.26, 7.95], [2.641, 0.43, 10.079], [5.462, 3.448, 9.645], [2.637, 9.38, 9.606], [1.441, 1.63, 7.654], [7.373, 2.01, 6.137], [2.531, 6.176, 7.668], [7.741, 3.559, 6.589], [5.068, 5.57, 7.948], [2.299, 7.861, 5.727], [6.284, 1.317, 8.409], [2.257, 1.797, 10.928], [9.388, 7.313, 9.804], [10.092, 8.825, 11.863], [5.376, 4.74, 11.876], [6.698, 1.808, 12.863], [8.574, 0.166, 7.68], [8.613, 9.573, 11.948], [7.752, 3.458, 8.245], [6.264, 1.788, 14.429], [6.775, 2.644, 9.244], [6.268, 6.083, 11.715], [8.084, 2.056, 12.048], [7.122, 0.737, 7.152], [2.515, 6.272, 6.05], [0.587, 4.054, 7.673], [1.442, 1.463, 12.235], [8.982, 3.144, 12.837], [3.611, 5.263, 10.12], [2.121, 0.061, 5.749], [1.067, 1.28, 6.085], [3.202, 9.039, 14.884], [4.037, 5.784, 5.573], [10.129, 0.573, 5.75], [3.692, 8.616, 10.65], [3.575, 5.255, 8.502], [0.416, 9.106, 7.174], [7.51, 6.015, 12.699], [7.108, 8.424, 6.754], [9.757, 3.997, 15.566], [5.492, 5.781, 6.387], [1.964, 9.177, 6.624], [7.655, 8.964, 10.792], [5.436, 7.408, 12.295], [1.657, 3.068, 8.39], [7.347, 8.009, 8.313], [0.146, 7.759, 10.722], [6.816, 6.465, 10.245], [6.373, 9.893, 6.594], [1.571, 4.493, 13.086], [3.588, 2.721, 11.269], [3.905, 8.015, 12.155], [0.985, 2.749, 5.376], [1.237, 5.369, 5.502], [7.674, 2.438, 10.547], [6.233, 7.219, 6.121], [6.572, 4.59, 6.061], [0.334, 4.105, 6.073], [8.185, 9.135, 13.434], [6.202, 0.305, 15.009], [1.812, 8.414, 21.686], [0.05, 3.48, 23.501], [3.561, 7.3, 21.972], [5.307, 5.894, 21.487], [8.758, 6.186, 17.931], [3.631, 10.019, 19.445], [7.066, 0.673, 23.438], [5.206, 5.663, 19.431], [3.557, 3.484, 23.499], [0.056, 0.671, 23.443], [3.555, 2.049, 21.974], [6.794, 4.508, 19.394], [0.061, 7.297, 21.979], [8.756, 4.693, 19.304], [7.053, 3.483, 23.497], [5.74, 9.708, 18.056], [1.588, 9.383, 14.756], [0.176, 7.247, 19.883], [0.865, 6.736, 14.217], [8.804, 4.633, 23.074], [3.534, 10.16, 16.025], [9.05, 2.169, 16.386], [1.8, 0.637, 21.489], [8.935, 0.722, 19.143], [0.494, 4.622, 19.178], [7.328, 7.691, 17.998], [1.803, 4.632, 23.074], [1.804, 0.329, 19.395], [5.305, 3.165, 21.679], [1.82, 6.204, 19.352], [3.554, 5.924, 23.44], [0.051, 2.047, 21.972], [3.568, 8.732, 23.501], [-0.019, 8.502, 18.275], [7.797, 0.813, 17.273], [5.306, 4.634, 23.068], [7.061, 8.733, 23.498], [5.312, 8.417, 21.677], [3.769, 2.734, 16.189], [0.339, 1.965, 19.889], [8.804, 5.893, 21.493], [1.903, 3.189, 19.275], [-0.198, 0.801, 17.534], [8.814, 9.885, 23.07], [8.815, 8.415, 21.685], [3.426, 1.967, 19.942], [2.125, 1.889, 17.767], [8.49, 9.151, 18.646], [0.066, 8.73, 23.506], [6.689, 7.168, 19.807], [5.215, 0.878, 19.222], [1.332, 0.51, 16.145], [7.057, 2.049, 21.968], [5.314, 9.882, 23.069], [3.301, 4.671, 19.28], [3.574, 7.216, 19.744], [5.309, 0.64, 21.487], [7.052, 5.925, 23.446], [7.061, 7.3, 21.973], [3.558, 0.673, 23.442], [1.802, 3.161, 21.689], [8.81, 0.64, 21.482], [1.798, 5.889, 21.491], [1.716, 9.518, 17.784], [3.69, 4.67, 16.374], [1.37, 6.878, 17.575], [2.092, 2.121, 15.223], [0.055, 5.922, 23.451], [1.813, 9.882, 23.074], [7.085, 1.454, 19.846], [8.804, 3.167, 21.68], [8.762, 6.615, 14.833], [3.842, 9.115, 13.372], [3.828, 8.633, 17.838], [8.935, 3.029, 18.288], [4.885, 2.578, 14.609], [-0.122, 6.026, 16.102], [9.969, 8.318, 16.374], [7.959, 4.639, 14.294], [10.191, 1.102, 15.026], [6.627, 10.226, 16.571], [4.935, 1.941, 17.604], [4.656, 6.072, 16.013], [0.603, 2.715, 13.643], [5.283, 6.704, 17.634], [6.966, 8.523, 16.184], [0.061, 9.93, 19.754], [6.08, 5.772, 15.068], [6.896, 7.598, 14.265], [10.127, 8.501, 14.312], [3.769, 7.643, 15.602]]}, "run_times": ["melt and quench of 2 cells with the learned potential PET-MAD, 64 runs (164 atoms): 2,341 to 5,345 s each on 4 vCPUs (AMD EPYC, Intel Xeon).", "r²SCAN relaxation, 128 runs (164 atoms): 129 to 1,800 s each on 16 vCPUs (AMD EPYC, Intel Xeon).", "HSE06 single point, 4 runs (164 atoms): 453 to 1,175 s each on 16 vCPUs (AMD EPYC, Intel Xeon)."]}